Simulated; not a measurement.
{"formula": "MnSn2", "space_group": "I4/mcm", "property": "phonon-limited electrical resistivity", "method": {"name": "Harmonic phonons and their coupling to each spin's electrons by linear response in PBEsol, without spin–orbit coupling, and then the Boltzmann equation with the spins held in the ground state's order, whose result our own script scales to the converged plasma energies", "program": "dft", "known_error": "It leaves out magnons and disorder of the spins, and in our tests it gave 0.24 to 0.79 times the measured resistivities of seven magnets that are ordered at 300 K, and Fe's current a polarisation of 21%, against 77% measured in a film (arXiv:2412.20531)."}, "notes": ["The mesh of phonons stands for a supercell 13 Å wide.", "The resistivity that is given without an axis is the inverse of the conductivity's mean over directions, any mean free path is a mean too, and each plasma energy a root mean square.", "Magnons and disorder of the spins are left out. They add to the resistivity and mix the two spins' currents, the more so the nearer the ordering temperature is, which isn't calculated here.", "A magnet's phonons are interpolated plainly, with no correction from the mesh for the Fermi surface, which can put λ a fifth or more off.", "These numbers are for spins that are held in order, which can itself make directions differ. If the real crystal orders only below 300 K, or not at all, then at 300 K its current isn't polarised, and any disordered moments may scatter more than the phonons do.", "It's in PBEsol since the DFT code's linear response in r²SCAN doesn't take magnets.", "The remaining notes are on the crystal's structure and ground state.", "r²SCAN puts grey tin, the reference for Sn, about 0.1 eV per atom too far below white tin, the metal (against the real difference in Mehl et al., arXiv:2010.07168). So a metal's formation energy can be about 0.1 eV too high for each Sn atom, as our fit to measured intermetallics also finds, with a wide scatter. That changes its energy above the hull only where elemental Sn is a competing phase.", "r²SCAN can give a metal moments that are too large, or that the real one lacks, and can choose the wrong order.", "r²SCAN's large moments on Mn made several metals' volumes over 5% too large in our tests."], "caution": "Some of these results are doubtful; see the notes after them.", "values": {"resistivity_300K_microohm_cm": 57, "resistivity_by_axis_300K_microohm_cm": {"a": 48, "c": 92}, "current_weighted_mean_free_path_300K_nm": 4.4, "size_of_the_currents_spin_polarisation_percent": 0, "carriers_by_spin": {"each": {"plasma_energy_eV": 2.0, "states_at_fermi_level_per_eV_per_atom": 0.28, "electron_phonon_coupling_lambda": 0.39, "transport_electron_phonon_coupling": 0.39}}}, "structure": {"cell": {"a": 6.733, "c": 5.577}, "sites": [["Mn", "4a", 0, 0, 0.25], ["Sn", "8h", 0.1656, 0.6656, 0]], "relaxed_in": "r²SCAN", "starting_structure": "a measured one from the Crystallography Open Database"}, "measured": ["The measured Néel temperature is about 320 K, by magnetic and transport measurements (Yang et al., Physical Chemistry Chemical Physics, 2022)."], "ground_state": {"method": "r²SCAN", "program": "dft", "energy_above_hull_meV_per_atom": 49, "magnetic_order": "antiferromagnetic"}, "notes_on_the_results": {"notes": ["The values aren't for the structure given, but for the one to which it relaxes again in PBEsol, where its volume is 9.6% smaller. The moments within its atoms' spheres are 31% below the ground state's.", "The two spins conduct alike along every direction, so the current isn't polarised.", "Any mean free path isn't scaled to the converged plasma energies, and its convergence wasn't checked. With an eighth of the points on the mesh for the Fermi surface, the resistivity differs by up to 5%. For any spin that carries much of the current, the full mesh's density of states is within 3% of the converged one. The phonons' own mesh wasn't refined. At q = (0, 0, 0.25), q = (0.5, 0, 0) and q = (0.5, 0.5, 0.25) in the reciprocal axes of the cell that is given, where a distortion would double the magnetic cell, the phonons are merely interpolated, so an instability there could be missed.", "In PBEsol the crystal relaxed again to a volume 10% smaller than the ground state's. So a difference from a value for the structure given may be partly the structure's.", "The remaining notes are on the crystal's structure and ground state.", "Its volume ends 6% larger than in the measured structure from which it began, which is beyond the usual error.", "In its magnetic order, a distortion shifts atoms by up to 0.03 Å, which is averaged out in the structure that is given."]}, "run_times": {"this_property": ["PBEsol single point (24 atoms, 16 k-points, spin-polarised): 17 s on 4 vCPUs (AMD EPYC).", "PBEsol single point (24 atoms, 192 k-points, spin-polarised): 19 s on 16 vCPUs (AMD EPYC).", "PBEsol relaxation (24 atoms, 72 k-points, spin-polarised, 7 steps): 22 s on 16 vCPUs (AMD EPYC).", "PBEsol DFPT electron–phonon coupling with its ground state and Boltzmann resistivity (24 atoms, 108 k-points, 4-point q-mesh, 2,048-point fine k- and q-mesh, spin-polarised): 4.6 h on 60 vCPUs (Intel Xeon).", "Together these used 278 vCPU-hours."]}}